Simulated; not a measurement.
{"formula": "BiI3", "space_group": "R-3", "property": "point defect", "of": {"defect": "Mg on Bi's site"}, "method": {"name": "r²SCAN+rVV10 supercell at one k-point, searched from several starting structures in PBEsol, corrected for its size, and set against HSE06's band edges", "program": "VASP 6.6.1, with our DFT code for the band edges and the permittivity, and pydefect 0.10.1 for the correction", "known_error": "Twenty-four acceptors' levels were 0.26 eV from measured ones on average, and mostly too deep, and localised holes were up to 0.8 eV too deep; formation energies were 0.5 eV off for Schottky and Frenkel pairs, nearly all in halides, and a like calculation of neutral oxygen vacancies was 0.8 eV off."}, "notes": ["Charges from +3 to −1 were calculated, in a supercell of 48 atoms whose images lie 13.5 Å apart. There, at one mean-value k-point, away from Γ, VASP relaxed 17 defect structures with PBEsol, and then, with r²SCAN+rVV10, the best at each charge that the defect held. A relaxation stops, often at its first step in the second functional, once it is predicted to gain under 4 meV more in the first or 8 meV in the second, and that gain is counted. One that runs out of steps may have up to 50 meV left. The size correction (after Kumagai and Oba) uses a static permittivity of 6.1 to 16.1 by axis.", "Only the nearest neighbours are listed, so longer bonds may be left out. In such a compound of Bi, HSE06's gap may be too wide as well as too narrow, and the levels' depths err with it. The edges' error also passes into the formation energies of charged states, and of those with a shallow or localised carrier.", "The remaining notes are on the crystal's structure and ground state.", "Without spin–orbit coupling, the gap in r²SCAN+rVV10 of a compound of Pb, Bi or Po can be far wider than the real one, as it is in PbTe and Bi₂Te₃.", "With spin–orbit coupling a gap in r²SCAN+rVV10 is usually too narrow, so it needn't be nearer the real one than the gap without."], "caution": "Some of these results are doubtful; see the notes after them.", "structure": {"cell": {"a": 7.55, "c": 20.871}, "sites": [["Bi", "6c", 0, 0, 0.1666], ["I", "18f", 0.0033, 0.3353, 0.9198]], "relaxed_in": "r²SCAN+rVV10", "starting_structure": "a measured one from the Crystallography Open Database"}, "values": {"host_band_gap_eV": 3.08, "stable_charges": [0, -1], "further_charges_may_be_stable": true, "transition_levels": [{"charges": "0/-1", "above_valence_band_eV": 0.74, "below_conduction_band_eV": 2.34, "kind": "hole localised at the defect"}], "formation_energy_with_fermi_level_at_valence_band_top_eV": {"+1": 1.48, "0": 1.27, "-1": 2.01}, "formation_energy_with_fermi_level_in_mid_gap_eV": 0.47, "growth_for_these_energies": {"chemical_potentials_from_elements_at_0_K_eV": {"Mg": -2.3, "Bi": 0.0}, "in_equilibrium_with": ["elemental Bi", "solid MgI₂ from the Materials Project"]}, "unpaired_electrons": {"0": 1, "-1": 0}, "capture_of_a_carrier": {"charge_before": 0, "captures": "electron", "zero_phonon_line_eV": 2.34, "relaxation_energy_eV": 0.97, "mean_phonon_energy_meV": 14, "huang_rhys_factor": 69.9, "classical_barrier_to_nonradiative_capture_eV": 0.48, "emission_peak_if_radiative_eV": 1.37, "emission_width_at_300_K_eV": 0.53}}, "ground_state": {"method": "r²SCAN+rVV10", "program": "our DFT code", "energy_above_hull_meV_per_atom": 0, "magnetic_order": "none"}, "notes_on_the_results": {"notes": ["Aligned by the mean electrostatic potential, HSE06's valence-band top lies 0.26 eV below r²SCAN+rVV10's, and its conduction-band bottom 0.11 eV above r²SCAN+rVV10's, whose gap is 2.71 eV with the supercell's settings. These values leave out spin–orbit coupling, which narrows the ground state's gap by 1.22 eV. Unless it is said below, a deep level stays put while those edges move, so its depth changes by that edge's shift.", "At the level (0/−1) the hole is localised on a pair of I that were 4.19 Å apart. Its energy is taken from the orbital that it empties, in the distorted cell with that orbital filled, since r²SCAN would spread it out, and moves with the valence-band top from r²SCAN to HSE06. It isn't known whether the defect can turn positive, since no starting structure put a second hole into the first one's distortion.", "At a charge of −1, it has 6 I at 2.93 to 2.95 Å, where Bi had 6 I at 3.09 Å. At a charge of 0 the defect has the localised hole. It is shared by two I, which close from 4.19 to 3.35 Å and hold 47% of its orbital each.", "At a charge of +1 it or the atoms near it can rearrange, but the best such structure that was found misses being stable by 0.21 eV where it comes nearest: it has 5 I at 2.77 to 3.27 Å, where Bi had 6 I at 3.09 Å (of which 1 I is now 3.52 Å away), and lies 0.7 Å off the site, and one I atom has moved 1.0 Å off its site, and two I have formed a bond of 2.73 Å.", "By these energies the crystal can't form from I₂ at 1000 K and 1 bar (−1.06 eV for I), so the growth that needs the least of that gas is taken, whether or not it is the best.", "At a charge of 0 the defect can capture an electron from the conduction-band bottom, which frees 2.34 eV. The atoms then move, by 9.5 amu^½ Å in mass-weighted distance, and give 0.97 eV to phonons, so the emission peaks at 1.37 eV. Of that relaxation, 0.14 eV is the correction for the cell's size, mostly for the ions' polarisation beyond it. The motion and its forces are only those within the cell. By the forces that set off that motion, the phonons' mean energy is 14 meV, and so the Huang–Rhys factor is 70. That makes the band 0.27 eV wide at half its height in the cold, and 0.53 eV at 300 K. The two states' parabolas cross 0.48 eV up, which is the classical barrier to capture without light. Any error in HSE06's gap passes into these energies. Stiff modes rule the phonons' mean energy, so the Huang–Rhys factor is a lower bound. The electron is taken from its band's edge, though by this method it first traps itself in this crystal, by 0.33 eV, which would lower the zero-phonon line by as much. In our tests in GaN, this method's emission peaks were 0.15 to 0.9 eV too low.", "By this method a hole also traps itself in the perfect crystal, by 0.25 eV, so no more than the rest of its depth binds it to the defect.", "With the Fermi level less than 1.07 eV below the conduction-band bottom its energy is below zero, so it would form until it had pushed the Fermi level back."]}, "run_times": {"this_property": ["Our DFT code, r²SCAN single point, 2 runs (8 atoms): 5 s (3×3×3 k-mesh) and 10 s (5×5×5 k-mesh) on 4 vCPUs (AMD EPYC).", "Our DFT code, r²SCAN single point with band energies, 3 runs (8 atoms, 3×3×3 k-mesh): from 9 s (bands at 25 k-points) to 12 s (bands at 52 k-points) on 4 vCPUs (AMD EPYC), summing to 32 s.", "Our DFT code, HSE06 single point with band energies (8 atoms, 3×3×3 k-mesh, bands at 4 k-points): 55 s on 16 vCPUs (AMD EPYC).", "Our DFT code, r²SCAN single point with band energies (8 atoms, 4×4×4 k-mesh, bands at 4 k-points): 13 s on 4 vCPUs (AMD EPYC).", "Our DFT code, r²SCAN DFPT Γ-point phonons, permittivity and Born charges with their ground state (8 atoms, 4×4×4 k-mesh, further k-points of its own for the field's response): 80 s on 4 vCPUs (AMD EPYC 9R45).", "pydefect, finite-size charge corrections, 24 runs: 2 to 3 s each on 4 vCPUs, summing to 52 s.", "Its runs, timed or not, include those on the perfect crystal, and any on an element, but not those behind its hull of competing phases."]}}